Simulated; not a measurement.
{"formula": "Ba2ScMoO6", "space_group": "P4_2/mnm", "property": "magnetic ordering temperature, exchange couplings and magnons", "method": {"name": "r²SCAN+U (U = 2.7 eV on Mo) fit to collinear orders' energies, with a classical Monte Carlo", "program": "The DFT code and UppASD 6.0.2", "known_error": "On oxides and fluorides with a U it was mostly too low, and came within a quarter of the measured ordering temperature for 7 of 9 in our first test but only 1 of 11 in a second, where it gave 0.1 to 2 times the measured one, and it was far too high for a ferromagnetic iodide."}, "notes": ["The couplings are from the energies of collinear orders, with the relaxed crystal held. 13 runs were made, in cells of up to 40 atoms. The k-meshes have 32 to 72 points.", "The Curie–Weiss temperature is much rougher than an ordering temperature, and can have the wrong sign where couplings compete.", "A coupling's neighbours are the number of such pairs that an atom of its first site has, on average.", "With the same couplings, quantum spins S would have mean-field and Curie–Weiss temperatures (S + 1)/S times as large as these classical ones.", "With a U the couplings and magnons may still be too strong. Classical spins order too low, which can hide that in the temperature.", "The remaining notes are on the crystal's structure and ground state.", "The gap in r²SCAN+U may be too narrow, but a U on Mo or W can also open a gap in a crystal that is really a metal.", "r²SCAN+U can choose the wrong magnetic order, or give one to a crystal that really has none.", "A U can give moments to a compound with one d electron that really has none, as it does the metal SrVO₃, and VO₂, whose ions really pair."], "caution": "Some of these results are doubtful; see the notes after them.", "structure": {"cell": {"a": 5.781, "c": 8.243}, "sites": [["Ba", "4d", 0, 0.5, 0.25], ["Sc", "2a", 0, 0, 0], ["Mo", "2b", 0, 0, 0.5], ["O", "4e", 0, 0, 0.2551], ["O", "4f", 0.254, 0.254, 0], ["O", "4g", 0.2651, 0.7349, 0]], "relaxed_in": "r²SCAN+U (U = 2.7 eV on Mo)", "starting_structure": "a guess, made by putting other elements into a known structure and scaling its cell"}, "values": {"curie_temperature_K": 17, "mean_field_temperature_K": 30, "curie_weiss_temperature_K": 30, "model_keeps_the_order": true, "magnon_bandwidth_meV": 49, "mean_spins_with_what_they_induce_μB": {"Mo": 1.0}, "chief_couplings": [{"pair": "Mo–Mo", "distance_Å": 5.8, "neighbours": 8, "J_meV": 1.53}, {"pair": "Mo–Mo", "distance_Å": 8.18, "neighbours": 2, "J_meV": -1.0}, {"pair": "Mo–Mo", "distance_Å": 8.24, "neighbours": 2, "J_meV": -1.24}]}, "ground_state": {"method": "r²SCAN+U", "program": "dft", "energy_above_hull_meV_per_atom": 0, "magnetic_order": "ferromagnetic"}, "notes_on_the_results": {"notes": ["They are fitted to E = −Σ J e·e over pairs of unit vectors, so a positive J favours parallel spins. There are 4 couplings, out to 8.2 Å, which take in those of longer bonds. Of the couplings, 1 is too small to tell from none, and taken as none. The fit has no separate term for one bond within that reach, at 8.18 Å, so its coupling is either missing or taken in by others. The fit misses the energies by 0.21 meV per spin, where those energies span 12 meV per spin. So large a misfit could hide weak couplings that matter, so the results are rough.", "All of one atom's couplings add up to: Mo +7.78 meV.", "In the model this order is stable against every small turn, so no spiral, canting or other order lies lower.", "The order's stiffness depends on distant couplings, which stand in for all longer ones, so the Monte Carlo's figure is rough. Couplings that oppose this order cancel 37% of those that favour it. The Monte Carlo's figure is sensitive to errors in that share.", "The magnons are from linear spin-wave theory without anisotropy, and the stiffness D of ħω = Dq² is 37 meV Å². That is an exchange stiffness A of 0.11 pJ/m. But the long waves depend too much on distant couplings for that to be given as a value.", "The remaining notes are on the crystal's structure and ground state.", "The crystal's structure is within 0.1 Å of space group Fm-3m.", "The crystal's relaxation began in space group P2_1/c with 20 atoms in the primitive cell, and ended within 0.03 Å of the higher symmetry of space group P4_2/mnm."]}, "run_times": {"this_property": ["r²SCAN+U single point, 13 runs (spin-polarised): from 14 s to 64 s (both of those: 40 atoms, 32 k-points) on 16 vCPUs, summing to 5.9 min.", "UppASD, classical Heisenberg Monte Carlo temperature scan with the model's ground state and spin waves (2 spins and 12 couplings per cell, supercells of some thousands of spins): 34 s on 16 vCPUs (AMD EPYC).", "Together these used 1.7 vCPU-hours."]}}